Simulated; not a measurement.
{"material": "amorphous Hf₀.₇Al₀.₃O₁.₈₅ on 4H-SiC", "family": "amorphous insulators on GaN and silicon carbide", "design": {"channel": "4H-SiC", "host": "Hf", "guest": "Al", "share": 0.3, "nitrogen": 0}, "what": "band alignment of amorphous Hf₀.₇Al₀.₃O₁.₈₅ on 4H-SiC(0001)", "method": "The line-up is the mean of 10 stacks in r²SCAN, and the insulator's edges are the median of 6 vibrating cells in dielectric-dependent PBE0. All were quenched with the learned potential PET-MAD. The channel's edges are HSE06's, with spin–orbit coupling. The code is our DFT code, but for the channel's lattice and spin–orbit shift and the permittivity, which are VASP's. The interfaces are abrupt, with no interlayer. A stack has a gap if r²SCAN gives it over 0.3 eV at its one k-point. The others are averaged in, and the barriers are unsound if they are the majority. The optical permittivity is from r²SCAN in VASP.", "check_against_measurements": {"summary": "Barriers for holes were compared with 18 photoemission values from three groups, mostly of simple oxides on GaN. A change of insulator within one group's values was 0.63 eV off, against 1.03 eV for predicting no change, but among the metal oxides alone it was hardly better than predicting no change. Barriers for electrons failed the same check (1.6 eV off, no better than no change), and oxynitrides, the interface's own dipole and the other properties are unchecked.", "properties": {"barrier for holes": {"bar": "missed, with an error in a change of 0.63 eV, where 0.5 was allowed and predicting no change gives 1.03", "least_change_taken_as_resolved": "0.65 eV"}}, "failed": {"barrier for electrons": "an error in a change of 1.63 eV, against a bar of 0.50 and 1.60 for predicting no change"}}, "known_limit": "Against 12 measured cases on GaN and SiC, ten of this method's conduction edges were within about 0.8 eV, as often high as low. MgO's was about 3 eV too low, and that of an oxide of Al and Ti 1.5 eV too high. So a change in the barrier for electrons between insulators was no better than predicting none.", "caveats": ["By our own rule, a cell is partly crystallised if its cations' strongest Bragg peak is over half a perfect crystal's. Glassy ones have 0.15 to 0.4 of it, and some lie between.", "The hybrid's gaps of these glasses can miss those of real films by about 2 eV either way. Silica's is 9.9 eV against a measured 8.9 (Afanas'ev and Stesmans, 2000), and MgO's barriers on GaN are 2.3 eV for holes and 0.1 for electrons, against a measured 1.2 and 2.8 (Supardan and colleagues, 2019)."], "against_photoemission": "This very pair wasn't compared. In the check's Al₂Hf₂O₇ on 4H-SiC, the insulator's conduction edge over the channel's valence edge is 0.24 eV below one group's measured value, and the barrier for holes is 1.01 eV above one group's measured value. This design may miss by another amount.", "percent_of_stacks_with_a_gap": 100.0, "channel_gap_ev": 3.137, "values": {"electron_barrier_ev": 1.073, "hole_barrier_ev": 2.168, "insulator_gap_ev": 6.378, "density_g_cm3": 7.587, "optical_permittivity": 3.76}, "standard_errors_of_sampling": {"electron_barrier_ev": 0.124, "hole_barrier_ev": 0.094, "insulator_gap_ev": 0.143, "density_g_cm3": 0.048, "optical_permittivity": 0.027}, "partly_crystallised_but_counted_with_the_rest": {"stacks": "0 of 10", "cells_of_the_glass": "0 of 6"}, "definitions": "The barrier for holes is the channel's valence edge less the insulator's, and that for electrons is the insulator's conduction edge less the channel's. By our own rule, the glass's valence edge passes over one filled level for every 20 anions, which in oxides usually puts it 0.2 to 0.7 eV under the highest, and with nitrogen can put it further. Its conduction edge passes over up to as many empty levels that are spread over fewer than ten atoms.", "run_times": ["r²SCAN and HSE06 on the channel's crystal in our DFT code (8 atoms): 8 s on 16 vCPUs (Intel Xeon).", "melt, quench and vibrations of the glass with PET-MAD, 6 runs (114 atoms): 2,317 to 2,909 s each on 4 vCPUs (AMD EPYC).", "r²SCAN relaxation of the glass in our DFT code, 6 runs (114 atoms): 196 to 564 s each on 16 vCPUs (AMD EPYC, Intel Xeon).", "levels of the glass in our DFT code, once with HSE06 and twice with dielectric-dependent PBE0, 6 runs (114 atoms): 466 to 752 s each on 16 vCPUs (AMD EPYC).", "melt and quench of the insulator on the channel with PET-MAD, 10 runs (277 atoms): 1,115 to 5,587 s each on 16 vCPUs (AMD EPYC, Intel Xeon).", "r²SCAN relaxation of the stack in our DFT code, 10 runs (373 atoms): 176 to 544 s each on 16 vCPUs (AMD EPYC, Intel Xeon)."]}